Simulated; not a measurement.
{"material": "amorphous Al₄₇Sr₁₉Hf₁₈La₁₆ oxide", "family": "amorphous high-κ oxides", "design": {"base": "Al", "second": "Sr", "second_percent": 19, "third": "La", "third_percent": 16, "fourth": "Hf", "fourth_percent": 18, "nitrogen": 0}, "nominal_atomic_percent": {"Al": 18.84, "Hf": 7.21, "La": 6.41, "O": 59.92, "Sr": 7.62}, "method": "One cell of this glass, which learned potentials quenched from the melt and DFT then relaxed. One cell's values scatter about the glass's. Springs kept the hot anions from pairing. So fast a quench leaves more disorder than a real glass has, and the composition may really crystallise or unmix. VASP then calculated the cells in r²SCAN+rVV10 at one k-point, without spin. A cell counts as relaxed if no force is over 0.15 eV/Å. A learned potential proposes how the ions follow a strain or a field, and directions in which it slides are pinned. That can leave one cell's modulus a fifth too high. The moduli are Voigt's averages, an upper bound. Neighbours are counted within 1.32 times the cation's usual distance to its three nearest anions, and their means are over the cations. The mean bond length averages each kind of bond's median. The formation energy is from the elements' crystals and molecules, whose runs had their own cutoff and k-meshes, with no correction. The electrons' responses are plain r²SCAN's. The spectrum is of independent electrons on a finer mesh, with the empty bands raised by HSE06's shift. Tauc's line is fitted where α is 30,000 to 200,000 per cm, and no gap is given where it ends well below the cells' lowest transitions. The index is at 633 nm, from ε∞ in a finite field, with that spectrum's dispersion.", "check_against_measurements": {"summary": "Against measurements on dense films and bulk glasses of oxides and oxynitrides, this method's mean error, and its root-mean-square error in a change, were: density 1% low and 5% (45 cases); Young's modulus 18% low and 21% (29 cases); index 1% high and 3% (34 cases); dielectric constant κ 3% low and 37% (76 cases); Tauc gap 13% low and 23% (31 cases, and 1 with no value). Over amorphous materials of all sorts, they were 1% high and 2% for 50 bond lengths, and 1% high and 13% for 53 coordination numbers. No formation energy or thermal conductivity was compared.", "properties": {"density": {"bar": "met", "least_change_taken_as_resolved": "12%"}, "Young's modulus": {"bar": "missed, with an error in a change of 21% (23% among films), against a bar of 11% and 64% for predicting no change", "least_change_taken_as_resolved": "26%"}, "refractive index": {"bar": "missed, with an error in a change of 4.1% among films, against a bar of 3.5% and 19% for predicting no change", "least_change_taken_as_resolved": "7%"}, "dielectric constant κ": {"bar": "missed, with an error in a change of 37% (45% among films), against a bar of 15% and 90% for predicting no change", "least_change_taken_as_resolved": "57%"}, "Tauc gap": {"bar": "missed, with an error in a change of 23%, against a bar of 9% and 39% for predicting no change", "least_change_taken_as_resolved": "26%"}, "mean bond length": {"bar": "missed, with an error in a change of 2.7% among films, against a bar of 2% and 22% for predicting no change", "least_change_taken_as_resolved": "4%"}, "mean coordination number": {"bar": "missed, with an error in a change of 13% (15% among films), against a bar of 10% and 69% for predicting no change", "least_change_taken_as_resolved": "17%"}}}, "atoms_in_the_cell": {"Al": 19, "Hf": 7, "La": 7, "O": 60, "Sr": 7}, "density_g_per_cm3": 5.396, "youngs_modulus_gpa": 121.825, "mean_coordination": 5.7, "mean_bond_length_angstrom": 2.203, "formation_energy_ev_per_atom": -3.472, "static_dielectric_constant": 13.968, "refractive_index": 1.854, "tauc_gap_ev": 5.862, "bulk_modulus_gpa": 92.951, "shear_modulus_gpa": 47.53, "electronic_dielectric_constant": 3.363, "hse06_gap_between_levels_at_gamma_ev": 5.429, "failures": [], "structure_from_the_learned_potential": {"cubic_cell_side_angstrom": 11.001, "positions_angstrom": {"Al": [[8.799, 7.873, 7.535], [4.593, 1.35, 5.75], [7.868, 9.405, 4.691], [4.079, 4.819, 0.913], [8.008, 4.255, 5.026], [10.694, 10.19, 5.64], [2.55, 10.088, 4.766], [6.079, 3.245, 0.039], [1.745, 4.615, 2.891], [9.487, 1.961, 7.544], [5.237, 10.096, 0.296], [5.128, 9.636, 3.537], [3.427, 6.938, 4.067], [3.484, 5.88, 8.778], [4.208, 1.419, 9.652], [9.837, 6.959, 0.561], [10.575, 1.398, 0.84], [8.813, 2.803, 10.001], [7.829, 9.049, 10.418]], "Hf": [[2.375, 4.179, 6.079], [6.75, 3.11, 7.661], [6.96, 5.971, 9.736], [3.802, 9.166, 8.725], [10.713, 6.307, 4.123], [1.888, 0.095, 10.933], [1.26, 7.713, 6.53]], "La": [[10.994, 8.991, 9.528], [3.308, 1.695, 2.494], [1.703, 1.054, 7.414], [5.938, 6.852, 6.341], [6.6, 7.131, 2.132], [6.799, 10.556, 7.767], [5.191, 4.136, 3.945]], "O": [[4.097, 0.534, 0.27], [1.874, 6.394, 3.245], [0.81, 9.636, 6.951], [7.872, 8.576, 6.242], [2.369, 4.771, 8.021], [3.429, 0.021, 5.983], [4.569, 0.064, 8.61], [10.491, 7.421, 7.652], [9.261, 5.491, 5.205], [5.003, 1.782, 4.09], [6.712, 10.392, 10.366], [2.67, 3.609, 4.004], [10.316, 0.678, 6.751], [5.38, 8.69, 7.618], [6.334, 10.293, 4.641], [4.127, 8.876, 10.625], [7.99, 8.457, 3.267], [1.0, 5.844, 5.772], [4.953, 7.909, 3.91], [7.864, 6.481, 7.952], [10.122, 2.983, 0.27], [10.113, 6.802, 2.28], [8.079, 1.606, 8.605], [2.709, 7.479, 8.133], [0.972, 10.856, 4.555], [1.297, 1.423, 1.37], [2.413, 4.153, 1.367], [10.926, 0.372, 10.405], [4.871, 3.138, 1.375], [2.627, 8.319, 5.101], [5.422, 2.662, 9.474], [10.271, 2.931, 8.767], [3.632, 2.658, 6.477], [2.509, 1.832, 9.583], [5.842, 5.016, 0.177], [6.712, 7.729, 10.659], [4.328, 5.896, 2.348], [9.651, 0.814, 2.155], [7.723, 4.078, 9.225], [9.269, 8.67, 0.352], [8.605, 9.118, 8.799], [3.524, 10.35, 3.335], [0.805, 3.011, 6.288], [9.224, 10.502, 4.697], [5.228, 5.846, 8.428], [8.545, 5.876, 0.125], [0.288, 6.858, 10.608], [2.062, 10.166, 9.116], [0.058, 4.369, 3.281], [5.779, 9.774, 1.908], [7.599, 2.536, 0.418], [6.069, 1.495, 6.711], [10.851, 8.221, 4.948], [8.602, 3.156, 6.554], [3.308, 5.634, 10.493], [1.287, 9.463, 0.808], [3.89, 5.734, 5.316], [8.138, 2.931, 3.877], [6.488, 4.394, 6.079], [7.092, 5.36, 3.62]], "Sr": [[2.364, 7.381, 0.912], [10.296, 9.483, 2.57], [10.202, 4.96, 7.409], [8.898, 4.238, 1.952], [7.319, 0.987, 2.727], [10.444, 2.011, 4.338], [1.243, 3.92, 10.22]]}}, "structure_relaxed_by_dft": {"cubic_cell_side_angstrom": 10.985, "positions_angstrom": {"Al": [[8.787, 7.867, 7.522], [4.589, 1.34, 5.757], [7.88, 9.397, 4.673], [4.071, 4.829, 0.921], [7.999, 4.252, 5.039], [10.702, 10.164, 5.611], [2.556, 10.058, 4.763], [6.069, 3.247, 0.061], [1.725, 4.598, 2.889], [9.486, 1.962, 7.524], [5.222, 10.062, 0.297], [5.139, 9.611, 3.541], [3.449, 6.904, 4.03], [3.478, 5.862, 8.758], [4.205, 1.416, 9.648], [9.805, 6.951, 0.554], [10.554, 1.402, 0.834], [8.8, 2.793, 9.988], [7.813, 9.048, 10.397]], "Hf": [[2.367, 4.17, 6.064], [6.734, 3.113, 7.674], [6.926, 5.97, 9.713], [3.792, 9.159, 8.698], [10.699, 6.312, 4.12], [1.889, 0.102, 10.915], [1.284, 7.697, 6.518]], "La": [[10.973, 8.988, 9.518], [3.282, 1.68, 2.516], [1.697, 1.058, 7.389], [5.937, 6.84, 6.306], [6.618, 7.118, 2.115], [6.794, 10.541, 7.748], [5.195, 4.118, 3.94]], "O": [[4.081, 0.524, 0.281], [1.86, 6.37, 3.259], [0.879, 9.633, 6.902], [7.873, 8.571, 6.225], [2.352, 4.758, 8.008], [3.442, 10.983, 5.989], [4.562, 0.065, 8.602], [10.484, 7.439, 7.619], [9.239, 5.504, 5.205], [4.995, 1.776, 4.096], [6.692, 10.388, 10.345], [2.652, 3.582, 3.995], [10.298, 0.653, 6.747], [5.378, 8.663, 7.608], [6.35, 10.288, 4.626], [4.104, 8.856, 10.598], [8.01, 8.438, 3.254], [0.992, 5.832, 5.767], [4.983, 7.889, 3.948], [7.86, 6.473, 7.949], [10.107, 2.99, 0.269], [10.15, 6.802, 2.259], [8.067, 1.614, 8.586], [2.709, 7.456, 8.112], [0.994, 10.858, 4.531], [1.284, 1.424, 1.376], [2.402, 4.172, 1.36], [10.906, 0.379, 10.385], [4.856, 3.142, 1.403], [2.633, 8.285, 5.065], [5.409, 2.67, 9.476], [10.258, 2.933, 8.755], [3.616, 2.646, 6.472], [2.501, 1.821, 9.571], [5.823, 5.015, 0.191], [6.691, 7.732, 10.621], [4.301, 5.929, 2.363], [9.627, 0.826, 2.15], [7.716, 4.081, 9.235], [9.248, 8.662, 0.351], [8.592, 9.11, 8.783], [3.537, 10.328, 3.334], [0.785, 3.008, 6.273], [9.23, 10.498, 4.675], [5.224, 5.799, 8.409], [8.481, 5.888, 0.182], [0.254, 6.835, 10.551], [2.048, 10.151, 9.105], [0.041, 4.355, 3.288], [5.777, 9.721, 1.902], [7.589, 2.527, 0.426], [6.059, 1.5, 6.718], [10.843, 8.227, 4.93], [8.595, 3.161, 6.543], [3.308, 5.636, 10.475], [1.269, 9.438, 0.784], [3.878, 5.705, 5.31], [8.102, 2.934, 3.876], [6.475, 4.385, 6.081], [7.071, 5.371, 3.643]], "Sr": [[2.294, 7.334, 0.91], [10.295, 9.479, 2.549], [10.191, 4.964, 7.409], [8.898, 4.218, 1.961], [7.306, 0.987, 2.719], [10.408, 1.995, 4.323], [1.239, 3.909, 10.199]]}}, "run_times": ["melt and quench on the learned potential PET-MAD-S 1.6 (with VASP's single points, to correct its pressure), 6 runs (95 to 102 atoms): 6,127 to 7,832 s each on 4 vCPUs (AMD EPYC).", "r²SCAN+rVV10 relaxation in VASP, 6 runs (95 to 102 atoms): 427 to 1,310 s each on 16 vCPUs (AMD EPYC, Intel Xeon).", "r²SCAN response to a field in VASP, 4 runs (95 to 102 atoms): 1,554 to 4,990 s each on 16 vCPUs (AMD EPYC).", "r²SCAN+rVV10 force constants in VASP, 4 runs (95 to 102 atoms): 662 to 1,087 s each on 16 vCPUs (AMD EPYC).", "r²SCAN+rVV10 elastic constants in VASP, 6 runs (95 to 102 atoms): 1,091 to 2,996 s each on 16 vCPUs (AMD EPYC).", "HSE06 levels in VASP, 4 runs (95 to 102 atoms): 159 to 427 s each on 16 vCPUs (AMD EPYC, Intel Xeon).", "r²SCAN optical spectrum in VASP, 4 runs (95 to 102 atoms): 936 to 1,352 s each on 16 vCPUs (AMD EPYC)."]}